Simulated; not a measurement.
{"formula": "U2MnC3", "space_group": "Immm", "property": "magnetic ground state among collinear orders", "method": {"name": "r²SCAN", "program": "dft", "known_error": "On compounds of Ce, Yb and the actinides in our tests, it told rightly whether a magnet has a net moment or is an antiferromagnet in 29 of 41, and gave moments to 30 of 43 that have no magnetic order. Its competing phases and elements may have used any of our builds. Put on one zero, their energies agreed within 0.13 meV per atom in nine of ten, but about one magnetic run in fifty ended in another state."}, "notes": ["The moments are spins alone, and a site's is that within a sphere whose radius is about 0.4 of its atom's shortest bond.", "The values with spin–orbit coupling rest on a further run, with no atom moved and the spins started along c. All the others leave it out. A small change in an actinide's spin doesn't show that the coupling matters little.", "A partly filled 5f shell has several states in r²SCAN, and a calculation can end in one that is up to 0.1 eV per atom above the lowest, with another gap and another ranking of the magnetic orders. In our tests, r²SCAN's volumes for metals with moments on uranium ran from 4% too small to 7% too large. In our tests against measurement, r²SCAN bound uranium's carbides too weakly, by 0.05 to 0.3 eV per atom, and most where they have least carbon.", "The moments on uranium are the spins alone, without the orbital moment, which opposes the spin and is usually as large or larger. The real moments on uranium, and their order, may be quite different, and in many such metals they vanish.", "Plain r²SCAN's moments in the antiferromagnetic metals that we tested were about right where the measured ones are large, but 1 to 2 μB too high where those are about 2 μB or less. Plain r²SCAN also gives moments, small or large, to many metals that have no magnetic order.", "DFT can miss strong correlation in the 5f bands of uranium, so the real states at the Fermi level may be quite different."], "caution": "Some of these results are doubtful; see the notes after them.", "structure": {"cell": {"a": 3.35, "b": 3.796, "c": 12.547}, "sites": [["U", "4i", 0, 0, 0.3532], ["Mn", "2a", 0, 0, 0], ["C", "2d", 0.5, 0, 0.5], ["C", "4i", 0, 0, 0.1668]], "relaxed_in": "r²SCAN", "starting_structure": "a calculated one, made by putting other elements into a structure from the Materials Project or the Crystallography Open Database and relaxing it with the learned potential PET-OMat"}, "values": {"magnetic_order": "antiferromagnetic", "kind_of_order_is_decided_in_this_method": true, "net_moment_μB_per_formula_unit": 0.0, "site_moments_μB": {"U": [1.0, -1.0], "Mn": [2.25, -2.25]}, "with_spin_orbit": {"sizes_of_spin_moments_μB": {"U": 0.86, "Mn": 2.25}}, "without_it_on_the_same_k_points": {"sizes_of_spin_moments_μB": {"U": 1.01, "Mn": 2.26}}, "list_of_orders": [{"order": "the ground state's order (spins opposed in half of the Mn–U pairs at 3.12 Å, none of the U–U pairs at 3.34 Å, half at 3.62 Å and all of the Mn–U pairs at 4.44 Å)", "energy_meV_per_magnetic_atom": -82}, {"order": "spins opposed in half of the Mn–U pairs at 3.12 Å, none of the U–U pairs at 3.34 Å, half at 3.62 Å and none of the Mn–U pairs at 4.44 Å", "energy_meV_per_magnetic_atom": -74}, {"order": "spins opposed in none of the Mn–U pairs at 3.12 Å, none of the U–U pairs at 3.34 Å, all at 3.62 Å and all of the Mn–U pairs at 4.44 Å", "energy_meV_per_magnetic_atom": -16.3}, {"order": "spins opposed in all of the Mn–U pairs at 3.12 Å, none of the U–U pairs at 3.34 Å, all at 3.62 Å and none of the Mn–U pairs at 4.44 Å", "energy_meV_per_magnetic_atom": -2.6}, {"order": "Mn opposed to U (spins opposed in all of the Mn–U pairs at 3.12 Å, none of the U–U pairs at 3.34 Å, none at 3.62 Å and all of the Mn–U pairs at 4.44 Å)", "energy_meV_per_magnetic_atom": 0}]}, "ground_state": {"method": "r²SCAN", "program": "dft", "energy_above_hull_meV_per_atom": 0}, "notes_on_the_results": {"notes": ["By their coarse meshes of k-points, the list's energies can be several meV off.", "Spins are opposed in half of the Mn–U pairs at 3.13 Å and in none of the Mn–Mn pairs at 3.35 Å. The spins form alternating (011) layers, 1.1 to 1.3 Å apart.", "This is the lowest state found from 17 collinear starts. The list's distances and energies, per U or Mn atom, are from rougher runs with fewer k-points, on the structure relaxed from parallel spins. With the two compared states relaxed and with the full k-points, this state lies 84 meV per U or Mn atom below the state that parallel spins led to. Some spins of a parallel start turned over by themselves, so there is no relaxed parallel state to compare with. The list leaves out further states, from −6.2 up.", "In its magnetic order, a distortion shifts atoms by up to 0.02 Å, which is averaged out in the structure that is given.", "Spin–orbit coupling takes the ground state's density of states at the Fermi level from 0.57 to 0.76 per eV per atom. So large a change may come from a sharp peak, and is then unreliable."]}}